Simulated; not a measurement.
{"formula": "MoO2(NO3)2", "space_group": "P2_1/c", "property": "electronic permittivity and Born charges", "method": {"name": "HSE06 perturbation theory, with the ions held, on the structure from r²SCAN+rVV10", "program": "dft", "known_error": "In our tests of HSE06 on 19 crystals without moments, the electronic permittivity was typically 2% from the measured one, and at worst 35% too low."}, "notes": ["The indices and the reflectance, at normal incidence, hold well below the gap and above the vibrations, and the polarisability is by Clausius and Mossotti's relation. A single permittivity is a mean over directions, and the single index and the reflectance follow from the mean electronic permittivity. The principal indices are listed lowest first, and the birefringence is their spread.", "Tensors have x along a and y in the plane of a and b, and a Born tensor is that of the atom at its site's listed position, with a row for each direction of the field. An element's sites are numbered in the structure's order.", "The structure's stability wasn't tested in HSE06.", "The remaining notes are on the crystal's structure and ground state.", "In a wide-gap oxide of Ti, V, Nb, Ta, Mo or W, the gap in r²SCAN+rVV10 is typically 0 to 15% below the measured edge of absorption, by our tests."], "structure": {"cell": {"a": 8.293, "b": 5.155, "c": 14.61, "beta": 111.8}, "sites": [["Mo", "4e", 0.0618, 0.141, 0.1714], ["N", "4e", 0.2234, 0.6689, 0.9571], ["N", "4e", 0.3541, 0.1283, 0.7736], ["O", "4e", 0.022, 0.6282, 0.733], ["O", "4e", 0.0757, 0.5519, 0.9286], ["O", "4e", 0.1359, 0.0098, 0.0898], ["O", "4e", 0.2092, 0.6103, 0.4113], ["O", "4e", 0.2403, 0.0321, 0.695], ["O", "4e", 0.3037, 0.149, 0.2947], ["O", "4e", 0.3536, 0.5878, 0.0159], ["O", "4e", 0.4872, 0.0265, 0.821]], "relaxed_in": "r²SCAN+rVV10", "starting_structure": "a calculated one from the Materials Project"}, "values": {"electronic_permittivity": 2.83, "refractive_index": 1.68, "principal_refractive_indices": [1.613, 1.677, 1.754], "birefringence": 0.14, "reflectance_below_the_gap": 0.065, "electronic_polarisability_Å3_per_formula_unit": 13.1, "electronic_permittivity_tensor": [[2.83, 0, 0.24], [0, 2.81, 0], [0.24, 0, 2.84]], "born_charges_e": [{"site": "Mo", "mean": 4.93, "tensor": [[4.6, 0.43, -0.82], [-0.47, 5.15, 0.56], [-0.77, -0.41, 5.05]]}, {"site": "N1", "mean": 1.91, "tensor": [[1.89, -0.24, 1.16], [0, 1.62, -0.65], [1.53, -0.92, 2.22]]}, {"site": "N2", "mean": 1.91, "tensor": [[2.44, -1.03, 1.58], [-0.79, 1.74, -0.01], [1.06, -0.07, 1.54]]}, {"site": "O1", "mean": -2.04, "tensor": [[-1.41, 1.26, 1.07], [1.5, -2.95, -1.78], [1.09, -1.52, -1.77]]}, {"site": "O2", "mean": -0.97, "tensor": [[-0.98, -0.13, -0.4], [-0.03, -0.86, 0.21], [-0.75, 0.33, -1.08]]}, {"site": "O3", "mean": -1.07, "tensor": [[-1.16, 0.36, 0.7], [0.51, -0.62, -0.6], [0.75, -0.47, -1.45]]}, {"site": "O4", "mean": -0.99, "tensor": [[-0.83, -0.19, -0.44], [-0.06, -1.01, -0.42], [-0.57, -0.63, -1.12]]}, {"site": "O5", "mean": -0.96, "tensor": [[-1.14, 0.35, -0.81], [0.29, -0.88, -0.01], [-0.39, -0.1, -0.85]]}, {"site": "O6", "mean": -1.01, "tensor": [[-1.18, -0.64, -0.51], [-0.49, -1.13, -0.05], [-0.4, -0.04, -0.72]]}, {"site": "O7", "mean": -0.81, "tensor": [[-0.83, 0.31, -0.67], [0.26, -0.45, 0.39], [-0.93, 0.55, -1.16]]}, {"site": "O8", "mean": -0.89, "tensor": [[-1.39, 0.71, -0.85], [0.56, -0.61, 0.29], [-0.62, 0.29, -0.65]]}]}, "ground_state": {"method": "r²SCAN+rVV10", "program": "dft", "energy_above_hull_meV_per_atom": 0, "magnetic_order": "none"}, "run_times": {"this_property": ["HSE06 single point (44 atoms, 6 k-points): 15 s on 16 vCPUs (AMD EPYC).", "HSE06 DFPT permittivity and Born charges with their ground state (44 atoms, 6 k-points, further k-points of its own for the field's response): 83 s on 32 vCPUs (Intel Xeon).", "Together these used 48 vCPU-minutes."]}}